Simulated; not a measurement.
{"formula": "PtIn6Ge2O9", "space_group": "Fm-3m", "property": "point defect", "of": {"defect": "interstitial Ge"}, "method": {"name": "r²SCAN supercell at one k-point, searched from several starting structures in PBEsol, relaxed in VASP, given its energies by single points in our DFT code, corrected for its size, and set against HSE06's band edges", "program": "VASP 6.6.1 for the supercells' structures, with our DFT code for their energies, our DFT code for the band edges and the permittivity, and pydefect 0.10.1 for the correction", "known_error": "This sort of defect wasn't checked systematically, but donors' levels deeper than 0.1 eV were 0.4 eV from measured ones on average, and anion vacancies' 0.6 eV; formation energies were 0.5 eV off for Schottky and Frenkel pairs, nearly all in halides, and a like calculation of neutral oxygen vacancies was 0.8 eV off. All those tests but the oxygen vacancies' had VASP's energies for the supercells, and not our DFT code's. The cells weren't relaxed again in our DFT code, which would usually change the energies only slightly. A capture's relaxation and emission peak are more sensitive to that."}, "notes": ["O₂ is taken as no richer than at 1000 K and 1 bar, and all else is at 0 K.", "The remaining notes are on the crystal's structure and ground state.", "The gap of an oxide of Zn, Cd, In or tetravalent Sn in r²SCAN is often half the real one."], "caution": "Some of these results are doubtful; see the notes after them.", "values": {"host_band_gap_eV": 2.55, "stable_charges": null, "transition_levels": [{"charges": "+4/+2", "above_valence_band_eV": 0.93, "below_conduction_band_eV": 1.62}, {"charges": "+2/0", "above_valence_band_eV": null, "below_conduction_band_eV": null}], "formation_energy_with_fermi_level_at_valence_band_top_eV": {"+4": 0.08, "+3": 1.2, "+2": 1.94, "+1": null, "0": 5.25}, "formation_energy_with_fermi_level_in_mid_gap_eV": 4.48, "growth_for_these_energies": {"favours_the_defect": "most", "chemical_potentials_from_elements_at_0_K_eV": {"Ge": 0.0}, "in_equilibrium_with": ["elemental Ge"]}, "opposite_growth": {"chemical_potentials_from_elements_at_0_K_eV": {"Ge": -0.52}, "in_equilibrium_with": ["solid In₂O₃ from the Materials Project", "solid In₂Ge₂O₇ from the Materials Project", "solid Pt₃In₂Ge (structure by analogy)"], "adds_to_formation_energy_eV": 0.52}, "capture_of_a_carrier": {"charge_before": 4, "captures": "electron", "zero_phonon_line_eV": 1.42, "relaxation_energy_eV": 0.63, "mean_phonon_energy_meV": 36, "huang_rhys_factor": null, "classical_barrier_to_nonradiative_capture_eV": 0.25, "emission_peak_if_radiative_eV": 0.79, "emission_width_at_300_K_eV": 0.46}}, "structure": {"cell": {"a": 10.1}, "sites": [["Pt", "4a", 0, 0, 0], ["In", "24e", 0.2615, 0, 0], ["Ge", "8c", 0.25, 0.25, 0.25], ["O", "4b", 0.5, 0.5, 0.5], ["O", "32f", 0.3504, 0.3504, 0.3504]], "relaxed_in": "r²SCAN", "starting_structure": "a measured one from the Crystallography Open Database"}, "ground_state": {"method": "r²SCAN", "program": "our DFT code", "energy_above_hull_meV_per_atom": 0, "magnetic_order": "none"}, "notes_on_the_results": {"notes": ["Charges from +4 to 0 were calculated, in a supercell of 72 atoms whose images lie 10.1 Å apart. There, at one mean-value k-point, away from Γ, VASP relaxed 21 defect structures with PBEsol, and then, with r²SCAN, the best at each charge that the defect held. A relaxation stops, often at its first step in the second functional, once it is predicted to gain under 4 meV more in the first or 8 meV in the second, and that gain is counted. One that runs out of steps may have up to 50 meV left. The size correction (after Kumagai and Oba) uses a static permittivity of 18.4.", "Aligned by the mean electrostatic potential, HSE06's valence-band top lies 0.32 eV below r²SCAN's, and its conduction-band bottom 0.22 eV above r²SCAN's, whose gap is 2.01 eV with the supercell's settings. These values leave out spin–orbit coupling, which narrows the ground state's gap by 0.09 eV. Unless it is said below, a deep level stays put while those edges move, so its depth changes by that edge's shift.", "The formation energies and levels are from single points in our DFT code with r²SCAN, at the same k-point, on the structures that VASP relaxed: the perfect cell's and the defect's at charges of +4, +3, +2, +1 and 0. The elements' energies are our DFT code's too, as the chemical potentials are. The structures, the spins, the orbitals that decide which states count and the relaxation that follows a capture are VASP's. So are r²SCAN's own gap and band edges above.", "The level (+4/+2) takes more than one electron at once (negative U), and there the charge +3 lies 0.20 eV higher.", "At a charge of +2, it has 4 O at 2.25 to 2.29 Å and 2 In at 2.73 Å. At a charge of +4, it has 3 O at 1.85 to 1.87 Å, and one In atom has moved 1.9 Å away from it. At a charge of 0, it has 3 O at 1.94 to 2.06 Å, and 2 In atoms have moved 0.7 Å away from it.", "At a charge of +4 the defect can capture an electron from the conduction-band bottom, which frees 1.42 eV. The atoms then move, by 7.2 amu^½ Å in mass-weighted distance, and give 0.63 eV to phonons, so the emission peaks at 0.79 eV. Of that relaxation, 0.25 eV is the correction for the cell's size, mostly for the ions' polarisation beyond it. The motion and its forces are only those within the cell. By the forces that set off that motion, the phonons' mean energy is 36 meV, and so the Huang–Rhys factor is 17. That makes the band 0.36 eV wide at half its height in the cold, and 0.46 eV at 300 K. The two states' parabolas cross 0.25 eV up, which is the classical barrier to capture without light. Any error in HSE06's gap passes into these energies. This capture is at the level (+4/+3), 1.13 eV above the valence-band top and 1.42 eV below the conduction-band bottom. That isn't among the levels above, since the state at a charge of +3 misses being stable by 0.20 eV where it comes nearest. In that state, with one unpaired electron and 55% of the atoms' spin on one Pt, one Ge and one In, it has 3 O at 1.87 Å, and one In atom has moved 1.8 Å away from it. Stiff modes rule the phonons' mean energy, and far softer ones the atoms' motion, so that Huang–Rhys factor can't be trusted. In our tests in GaN, this method's emission peaks were 0.15 to 0.9 eV too low.", "No run was made at a negative charge, since the search stops where PBEsol shows no level of the defect's own for more electrons, so such a state isn't ruled out.", "The size correction reaches 2.3 eV, so the energy at a charge of +4 is less sure. Each charge's spin was chosen at a k-point that splits degenerate levels, and in PBEsol unless another came close there, so a higher one may be the true one. Only its likeliest places were calculated, so a lower one may have been missed. Only the nearest neighbours are listed, so longer bonds may be left out. In such a compound of Pt, HSE06's gap may be too wide as well as too narrow, and the levels' depths err with it. The edges' error also passes into the formation energies of charged states, and of those with a shallow or localised carrier.", "At some charges this defect may be lower with a carrier that traps itself beside it, since such a trap wasn't sought at every charge. So the values that this is likeliest to change aren't given, and the others are for the structures that were found."]}, "run_times": {"this_property": ["Our DFT code, r²SCAN single point (18 atoms, 4×4×4 k-mesh): 7 s on 4 vCPUs (AMD EPYC 9R45).", "Our DFT code, HSE06 single point with band energies (18 atoms, 4×4×4 k-mesh, bands at 1 k-point): 59 s on 16 vCPUs (AMD EPYC).", "Our DFT code, r²SCAN single point with band energies (18 atoms, 4×4×4 k-mesh, bands at 4 k-points): 13 s on 4 vCPUs (Intel Xeon Platinum 8259CL).", "Our DFT code, r²SCAN DFPT Γ-point phonons, permittivity and Born charges with their ground state (18 atoms, 4×4×4 k-mesh, further k-points of its own for the field's response): 40 s on 16 vCPUs (AMD EPYC).", "pydefect, finite-size charge corrections, 20 runs: 2 to 4 s each on 4 vCPUs, summing to 49 s.", "Our DFT code, r²SCAN single point, 6 runs (1 k-point): from 21 s (73 atoms) to 41 s (73 atoms, spin-polarised, charged cell) on 4 vCPUs (Intel Xeon), summing to 3.0 min.", "Its runs, timed or not, include those on the perfect crystal, and any on an element, but not those behind its hull of competing phases."]}}